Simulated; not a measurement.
{"formula": "Th2RhB10", "space_group": "Pbam", "property": "Bader charges", "method": {"name": "r²SCAN, with Bader's analysis of the density", "program": "our DFT code", "known_error": "In our tests on over 100 crystals, our DFT code's and VASP's mean charges of an element differed by 0.01 e in the median, and by about 0.3 e at most, in perchlorates, where our DFT code's match a calculation with all the electrons."}, "notes": ["Sites are numbered by element in the order of the structure's list, and are given only where an element's atoms differ by 0.05 e or more.", "A Bader charge is not an oxidation state: in a salt it's usually smaller, and in an alloy it also counts how the atoms share the space.", "Our own script averages the atoms' charges, and gives any maximum of the density on a bond between two like atoms of a non-metal or metalloid to those atoms.", "Electrons between the atoms, as in an electride, count as an atom's unless the density has a maximum there.", "The values leave out spin–orbit coupling."], "structure": {"cell": {"a": 5.721, "b": 11.435, "c": 4.195}, "sites": [["Th", "4g", 0.2033, 0.364, 0], ["Rh", "2b", 0, 0, 0.5], ["B", "4h", 0.0533, 0.1924, 0.5], ["B", "4h", 0.1187, 0.543, 0.5], ["B", "4h", 0.1375, 0.6973, 0.5], ["B", "8i", 0.2165, 0.1187, 0.1983]], "relaxed_in": "r²SCAN", "starting_structure": "a calculated one from the Alexandria database"}, "values": {"mean_charges_e": {"Th": 2.07, "Rh": -0.48, "B": -0.37}, "charges_of_unlike_sites_e": {"B1": -0.34, "B2": -0.37, "B3": -0.42, "B4": -0.35}, "mean_basin_volumes_Å3": {"Th": 19.5, "Rh": 15.5, "B": 8.3}}, "ground_state": {"method": "r²SCAN", "program": "our DFT code", "energy_above_hull_meV_per_atom": 0, "magnetic_order": "none"}, "run_times": {"this_property": ["Our DFT code, r²SCAN single point with Bader charges (26 atoms, 324 k-points): 12 s on 16 vCPUs (AMD EPYC)."]}}